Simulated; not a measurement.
{"formula": "KBa4Sb3O", "space_group": "I4/mcm", "property": "Seebeck coefficient against doping and temperature", "of": {"carriers": "holes"}, "method": {"name": "Boltzmann equation at a constant relaxation time, on HSE06's bands with spin–orbit coupling, as our own script fitted them to its levels and r²SCAN's", "program": "The DFT code and BoltzTraP2 26.3.1", "known_error": "In our only tests with gaps over 1 eV in r²SCAN, on three oxides and TiCoSb, whose gaps reach 2.2 eV, it fell short of all 14 measured coefficients, typically by a third. Our checks add no k-points between the lines that a note describes, so a value can occasionally be off by several times what they show, above all where many bands cross near an edge, as in a supercell."}, "notes": ["Each mass is that of one parabolic band with as many holes and the same conductivity or Seebeck coefficient.", "The values without an axis are for grains of all orientations side by side.", "While one sign of carrier conducts, the coefficient depends on how the relaxation time changes with energy, and not on its length. The second set of values has scattering in proportion to the density of states, which in doped crystals missed measurements by more, nearly always falling short, and sometimes had the wrong sign.", "The highest power factor is sought among the dopings of 10¹⁷ to 10²¹ per cm³ that give the coefficient the carriers' own sign, and leave the Fermi level within 0.5 eV of the gap.", "Doping only moves the Fermi level in the static crystal's bands, which is crude at 10²¹ per cm³. Phonon drag and polarons are left out, and whether the crystal can be so doped or so heated isn't calculated.", "The remaining notes are on the crystal's structure and ground state.", "The gap in r²SCAN+rVV10 is typically 20 to 30% too narrow, by our tests."], "caution": "Some of these results are doubtful; see the notes after them.", "structure": {"cell": {"a": 8.839, "c": 16.552}, "sites": [["K", "4c", 0, 0, 0], ["Ba", "16l", 0.159, 0.659, 0.1546], ["Sb", "4a", 0, 0, 0.25], ["Sb", "8h", 0.3843, 0.8843, 0], ["O", "4b", 0, 0.5, 0.25]], "relaxed_in": "r²SCAN+rVV10", "starting_structure": "a calculated one from the Materials Project"}, "values": {"net_doping_per_cm3": [1e+18, 1e+19, 1e+20, 1e+21], "seebeck_coefficient_microvolt_per_K": {"300 K": [677, 479, 286, 102], "600 K": [731, 533, 334, 129], "900 K": [734, 550, 351, 145]}, "seebeck_coefficient_with_scattering_by_density_of_states_microvolt_per_K": {"300 K": [618, 420, 234, 110], "600 K": [721, 523, 327, 139], "900 K": [729, 550, 352, 149]}, "seebeck_coefficient_by_axis_microvolt_per_K": {"a": {"300 K": [686, 488, 292, 103], "600 K": [732, 534, 335, 127], "900 K": [732, 548, 349, 140]}, "c": {"300 K": [590, 392, 199, null], "600 K": [712, 514, 321, 165], "900 K": [775, 586, 390, 210]}}, "conductivity_over_relaxation_time_1e18_per_ohm_m_s": {"300 K": [0.0085, 0.084, 0.84, 8.0], "600 K": [0.0075, 0.075, 0.74, 6.8], "900 K": [0.0064, 0.064, 0.63, 5.7]}, "conductivity_over_relaxation_time_by_axis_1e18_per_ohm_m_s": {"a": {"300 K": [0.012, 0.12, 1.2, 12], "600 K": [0.011, 0.11, 1.1, 9.8], "900 K": [0.0091, 0.09, 0.9, 8.1]}, "c": {"300 K": [0.0022, 0.022, 0.19, null], "600 K": [0.0012, 0.012, 0.11, 0.92], "900 K": [0.0011, 0.011, 0.11, 1.0]}}, "undoped_seebeck_coefficient_microvolt_per_K": {"900 K": -693}, "undoped_seebeck_coefficient_with_scattering_by_density_of_states_microvolt_per_K": {"900 K": -792}, "undoped_seebeck_coefficient_by_axis_microvolt_per_K": {"a": {"900 K": -700}, "c": {"900 K": -518}}, "undoped_conductivity_over_relaxation_time_1e18_per_ohm_m_s": {"900 K": 0.0014}, "undoped_conductivity_over_relaxation_time_by_axis_1e18_per_ohm_m_s": {"a": {"900 K": 0.0021}, "c": {"900 K": 0.00016}}, "undoped_carriers_of_each_sign_per_cm3": {"900 K": 3.7e+16}, "fermi_level_below_the_valence_band_top_eV": {"300 K": [-0.13, -0.07, -0.01, 0.08], "600 K": [-0.33, -0.21, -0.09, 0.06], "900 K": [-0.53, -0.35, -0.17, 0.03]}, "conductivity_mass_in_electron_masses": {"300 K": [3.3, 3.3, 3.4, 3.5], "600 K": [3.8, 3.8, 3.8, 4.1], "900 K": [4.4, 4.4, 4.5, 4.9]}, "seebeck_mass_in_electron_masses": {"300 K": [4.2, 4.2, 4.2, 3.7], "600 K": [3.2, 3.1, 3.1, 2.5], "900 K": [2.4, 2.4, 2.4, 1.9]}, "highest_power_factor_over_relaxation_time_1e10_W_per_m_K2_s": {"300 K": 10, "600 K": 13, "900 K": 13}, "doping_at_that_power_factor_per_cm3": {"300 K": 5e+20, "600 K": 5e+20, "900 K": 6e+20}, "seebeck_coefficient_at_that_power_factor_microvolt_per_K": {"300 K": 159, "600 K": 189, "900 K": 195}, "gap_of_these_bands_eV": 1.59}, "ground_state": {"method": "r²SCAN+rVV10", "program": "dft", "energy_above_hull_meV_per_atom": 0, "magnetic_order": "none"}, "notes_on_the_results": {"notes": ["The bands are r²SCAN's, corrected by a fit to HSE06's own levels at 33 k-points. Near the edges the fit misses a point that is left out of it by about 2 meV, on average.", "The bands have a gap of 1.59 eV, against a gap of 1.28 eV in r²SCAN with spin–orbit coupling.", "Within 0.3 eV of their top, the valence bands have maxima at Γ (one valley) and at Γ (one valley, 0.26 eV lower).", "The sums count the calculated bands' states within 1.2 eV of the band edges, with BoltzTraP2's limit on the Fermi function's argument (fd._FD_XMAX) set to 60. For the second set, our script finds the mean squared velocity at each energy in bins of 0.005 meV, on up to eight randomly shifted k-meshes.", "BoltzTraP2 interpolated the bands from 446 k-points that symmetry leaves distinct, and misses further points near the edges by about 1 meV. The crystal's lattice planes lie up to 8.3 Å apart, so each k-point near a band edge was put on a line of 12 across the zone, at right angles to those planes. As a check, the sums were repeated with lines of half as many, and with a Fourier series that is smoother from one line to the next, each time with other random shifts. That changes the given tables of Seebeck coefficients and conductivities by 5% or less, with a coefficient's size taken as at least 86 μV/K and at most 500. Any that it changes by over 5%, or doesn't give, is null, as is an axis's coefficient wherever its conductivity is. So is any mass or power factor that rests on one, or itself changes by over 10%, or whose best doping isn't settled.", "The undoped crystal's own electrons and holes change the coefficient by 10 μV/K or more up to 10¹⁸ per cm³ at 900 K, and the second set's often at heavier doping and lower temperature too. Those values hang on the gap, and on giving electrons and holes the same relaxation time.", "The undoped values hang on the gap, and the coefficient above all on the assumption that electrons and holes have the same relaxation time. At 900 K they hold only for a perfect crystal, since a real one's defects can outnumber so few carriers. At 300 and 600 K so few carriers cross the gap that they aren't given."]}, "run_times": {"this_property": ["r²SCAN single point, 2 runs (18 atoms): 16 s (16 k-points) and 25 s (75 k-points) on 4 vCPUs (AMD EPYC).", "r²SCAN single point with band energies, 4 runs (18 atoms, 16 k-points): from 11 s (bands at 22 k-points) to 17 s (bands at 38 k-points) on 16 vCPUs (AMD EPYC), summing to 57 s.", "r²SCAN+SOC single point with band energies, 11 runs (18 atoms, 16 k-points): from 9 s (bands at 3 k-points) to 66 s (bands at 59 k-points) on 16 vCPUs (AMD EPYC), summing to 6.9 min.", "Gaussian-process model of a hybrid's correction to the bands, 3 runs: 2 to 4 s each on 4 vCPUs, summing to 8 s.", "HSE06+SOC single point with band energies, 5 runs (18 atoms, 9 k-points, bands at 6 k-points, light settings): 90 s to 2.4 min each on 32 vCPUs (Intel Xeon), summing to 10 min.", "r²SCAN+SOC single point with band energies, 2 runs (18 atoms, 16 k-points, bands at 67 k-points): 3.9 min each on 16 vCPUs (Intel Xeon).", "BoltzTraP2, band interpolation and Boltzmann transport, 3 runs (18 atoms, 18 bands): from 12 s (446 irreducible k-points) to 14 s (389 irreducible k-points) on 4 vCPUs (AMD EPYC), summing to 38 s.", "BoltzTraP2, band interpolation and search for valleys (18 atoms, 18 bands, 318 irreducible k-points): 5 s on 4 vCPUs (AMD EPYC).", "Together these used 9.7 vCPU-hours."]}}